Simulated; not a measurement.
{"material": "amorphous Zn₀.₈Ti₀.₂O₁.₂ on GaN", "family": "amorphous insulators on GaN and silicon carbide", "design": {"channel": "GaN", "host": "Zn", "guest": "Ti", "share": 0.2, "nitrogen": 0}, "what": "one periodic stack of amorphous Zn₀.₈Ti₀.₂O₁.₂ and GaN(0001), with two interfaces", "formula": "Ga120Ti12Zn48H18N120O81", "method": "Quenched from the melt with the learned potential PET-MAD, and partly relaxed in r²SCAN with the channel's inner planes held. The barriers use this stack's line-up, HSE06 edges for the channel, and dielectric-dependent PBE0 edges for the vibrating glass. The channel is two mirrored halves, whose backs are capped with hydrogen and face each other across a gap.", "check_against_measurements": {"summary": "Barriers for holes were compared with 18 photoemission values from three groups, mostly of simple oxides on GaN. A change of insulator within one group's values was 0.63 eV off, against 1.03 eV for predicting no change, but among the metal oxides alone it was hardly better than predicting no change. Barriers for electrons failed the same check (1.6 eV off, no better than no change), and oxynitrides, the interface's own dipole and the other properties are unchecked.", "properties": {"barrier for holes": {"bar": "missed, with an error in a change of 0.63 eV, where 0.5 was allowed and predicting no change gives 1.03", "least_change_taken_as_resolved": "0.65 eV"}}, "failed": {"barrier for electrons": "an error in a change of 1.63 eV, against a bar of 0.50 and 1.60 for predicting no change"}}, "known_limit": "Against 12 measured cases on GaN and SiC, ten of this method's conduction edges were within about 0.8 eV, as often high as low. MgO's was about 3 eV too low, and that of an oxide of Al and Ti 1.5 eV too high. So a change in the barrier for electrons between insulators was no better than predicting none.", "caveats": ["By our own rule, a cell is partly crystallised if its cations' strongest Bragg peak is over half a perfect crystal's. Glassy ones have 0.15 to 0.4 of it, and some lie between.", "The hybrid's gaps of these glasses can miss those of real films by about 2 eV either way. Silica's is 9.9 eV against a measured 8.9 (Afanas'ev and Stesmans, 2000), and MgO's barriers on GaN are 2.3 eV for holes and 0.1 for electrons, against a measured 1.2 and 2.8 (Supardan and colleagues, 2019)."], "against_photoemission": "This very pair wasn't compared. In the check's ZnO on GaN, the barrier for holes is 0.71 eV below one group's measured value. This design may miss by another amount.", "quench_ps": 14.7, "partly_crystallised": false, "strongest_bragg_peak_of_the_cations": 0.43, "barriers_ev": {"electrons": 0.099, "holes": 0.71}, "r2scan_gap_at_one_k_point_ev": 2.334, "largest_force_left_ev_angstrom": 0.144, "structure_from_learned_potential": {"lattice_angstrom": [[9.567, 5.524, 0.0], [-9.567, 5.524, 0.0], [0.0, 0.0, 48.601]], "sites_fractional": [["Ga", 0.9997, 0.4996, 0.5759], ["Ga", 0.1628, 0.8291, 0.5769], ["Ga", 0.999, 0.9991, 0.5778], ["Ga", 0.1685, 0.3312, 0.5775], ["Ga", 0.3294, 0.6636, 0.5773], ["Ga", 0.3314, 0.1649, 0.577], ["Ga", 0.5019, 0.5005, 0.5784], ["Ga", 0.6655, 0.8348, 0.5776], ["Ga", 0.4961, 0.9997, 0.5768], ["Ga", 0.6641, 0.3309, 0.5778], ["Ga", 0.8319, 0.6661, 0.5785], ["Ga", 0.8311, 0.1654, 0.5764], ["N", 0.1655, 0.6657, 0.5632], ["N", 0.3289, 0.997, 0.564], ["N", 0.1652, 0.1637, 0.5641], ["N", 0.3351, 0.4975, 0.5643], ["N", 0.4981, 0.8331, 0.5646], ["N", 0.4989, 0.3331, 0.5646], ["N", 0.6664, 0.6679, 0.5648], ["N", 0.8327, 0.999, 0.5642], ["N", 0.6648, 0.1664, 0.5637], ["N", 0.83, 0.4986, 0.5645], ["N", 0.9966, 0.8318, 0.5642], ["N", 0.0007, 0.3319, 0.5642], ["Ga", 0.167, 0.6669, 0.5236], ["Ga", 0.3326, 0.9995, 0.5239], ["Ga", 0.1663, 0.1662, 0.524], ["Ga", 0.3339, 0.4995, 0.5242], ["Ga", 0.4998, 0.8332, 0.5242], ["Ga", 0.5, 0.3337, 0.5242], ["Ga", 0.6667, 0.6668, 0.5244], ["Ga", 0.8334, 0.9996, 0.524], ["Ga", 0.6665, 0.1669, 0.5238], ["Ga", 0.8326, 0.5, 0.5242], ["Ga", 0.9993, 0.8331, 0.5242], ["Ga", 0.0005, 0.3331, 0.524], ["N", 0.0, 0.5, 0.5107], ["N", 0.1667, 0.8333, 0.5107], ["N", 0.0, 0.0, 0.5107], ["N", 0.1667, 0.3333, 0.5107], ["N", 0.3333, 0.6667, 0.5107], ["N", 0.3333, 0.1667, 0.5107], ["N", 0.5, 0.5, 0.5107], ["N", 0.6667, 0.8333, 0.5107], ["N", 0.5, 0.0, 0.5107], ["N", 0.6667, 0.3333, 0.5107], ["N", 0.8333, 0.6667, 0.5107], ["N", 0.8333, 0.1667, 0.5107], ["Ga", 0.0, 0.5, 0.4704], ["Ga", 0.1667, 0.8333, 0.4704], ["Ga", 0.0, 0.0, 0.4704], ["Ga", 0.1667, 0.3333, 0.4704], ["Ga", 0.3333, 0.6667, 0.4704], ["Ga", 0.3333, 0.1667, 0.4704], ["Ga", 0.5, 0.5, 0.4704], ["Ga", 0.6667, 0.8333, 0.4704], ["Ga", 0.5, 0.0, 0.4704], ["Ga", 0.6667, 0.3333, 0.4704], ["Ga", 0.8333, 0.6667, 0.4704], ["Ga", 0.8333, 0.1667, 0.4704], ["N", 0.1667, 0.6667, 0.4573], ["N", 0.3333, 1.0, 0.4573], ["N", 0.1667, 0.1667, 0.4573], ["N", 0.3333, 0.5, 0.4573], ["N", 0.5, 0.8333, 0.4573], ["N", 0.5, 0.3333, 0.4573], ["N", 0.6667, 0.6667, 0.4573], ["N", 0.8333, 1.0, 0.4573], ["N", 0.6667, 0.1667, 0.4573], ["N", 0.8333, 0.5, 0.4573], ["N", 0.0, 0.8333, 0.4573], ["N", 1.0, 0.3333, 0.4573], ["Ga", 0.1667, 0.6667, 0.417], ["Ga", 0.3333, 1.0, 0.417], ["Ga", 0.1667, 0.1667, 0.417], ["Ga", 0.3333, 0.5, 0.417], ["Ga", 0.5, 0.8333, 0.417], ["Ga", 0.5, 0.3333, 0.417], ["Ga", 0.6667, 0.6667, 0.417], ["Ga", 0.8333, 1.0, 0.417], ["Ga", 0.6667, 0.1667, 0.417], ["Ga", 0.8333, 0.5, 0.417], ["Ga", 0.0, 0.8333, 0.417], ["Ga", 1.0, 0.3333, 0.417], ["N", 0.0, 0.5, 0.4038], ["N", 0.1667, 0.8333, 0.4038], ["N", 0.0, 0.0, 0.4038], ["N", 0.1667, 0.3333, 0.4038], ["N", 0.3333, 0.6667, 0.4038], ["N", 0.3333, 0.1667, 0.4038], ["N", 0.5, 0.5, 0.4038], ["N", 0.6667, 0.8333, 0.4038], ["N", 0.5, 0.0, 0.4038], ["N", 0.6667, 0.3333, 0.4038], ["N", 0.8333, 0.6667, 0.4038], ["N", 0.8333, 0.1667, 0.4038], ["Ga", 0.0, 0.5, 0.3635], ["Ga", 0.1667, 0.8333, 0.3635], ["Ga", 0.0, 0.0, 0.3635], ["Ga", 0.1667, 0.3333, 0.3635], ["Ga", 0.3333, 0.6667, 0.3635], ["Ga", 0.3333, 0.1667, 0.3635], ["Ga", 0.5, 0.5, 0.3635], ["Ga", 0.6667, 0.8333, 0.3635], ["Ga", 0.5, 0.0, 0.3635], ["Ga", 0.6667, 0.3333, 0.3635], ["Ga", 0.8333, 0.6667, 0.3635], ["Ga", 0.8333, 0.1667, 0.3635], ["N", 0.1667, 0.6667, 0.3504], ["N", 0.3333, 1.0, 0.3504], ["N", 0.1667, 0.1667, 0.3504], ["N", 0.3333, 0.5, 0.3504], ["N", 0.5, 0.8333, 0.3504], ["N", 0.5, 0.3333, 0.3504], ["N", 0.6667, 0.6667, 0.3504], ["N", 0.8333, 1.0, 0.3504], ["N", 0.6667, 0.1667, 0.3504], ["N", 0.8333, 0.5, 0.3504], ["N", 0.0, 0.8333, 0.3504], ["N", 1.0, 0.3333, 0.3504], ["H", 0.3333, 1.0, 0.3294], ["H", 0.1667, 0.1667, 0.3294], ["H", 0.3333, 0.5, 0.3294], ["H", 0.5, 0.8333, 0.3294], ["H", 0.6667, 0.6667, 0.3294], ["H", 0.6667, 0.1667, 0.3294], ["H", 0.8333, 0.5, 0.3294], ["H", 0.0, 0.8333, 0.3294], ["H", 1.0, 0.3333, 0.3294], ["Ga", 0.0071, 0.5067, 0.0016], ["Ga", 0.1731, 0.8382, 0.0004], ["Ga", 0.0003, 0.0002, 0.0006], ["Ga", 0.1707, 0.3405, 0.9991], ["Ga", 0.34, 0.6741, 0.0007], ["Ga", 0.3339, 0.1692, 0.9988], ["Ga", 0.5036, 0.501, 0.9997], ["Ga", 0.6708, 0.838, 0.9999], ["Ga", 0.5072, 0.0042, 0.9994], ["Ga", 0.6674, 0.3337, 0.0007], ["Ga", 0.838, 0.6675, 0.0008], ["Ga", 0.8388, 0.1733, 0.9995], ["N", 0.1734, 0.673, 0.014], ["N", 0.3393, 0.0061, 0.0126], ["N", 0.168, 0.1707, 0.0122], ["N", 0.338, 0.504, 0.0127], ["N", 0.506, 0.8383, 0.0136], ["N", 0.4996, 0.3339, 0.013], ["N", 0.6702, 0.6688, 0.0126], ["N", 0.8362, 0.0044, 0.0132], ["N", 0.6715, 0.1699, 0.0134], ["N", 0.8358, 0.5011, 0.0136], ["N", 0.0035, 0.8351, 0.0134], ["N", 0.0057, 0.3383, 0.0134], ["Ga", 0.1678, 0.6677, 0.0538], ["Ga", 0.3346, 0.0012, 0.053], ["Ga", 0.1672, 0.1675, 0.0529], ["Ga", 0.3338, 0.5003, 0.0531], ["Ga", 0.501, 0.8343, 0.0535], ["Ga", 0.4997, 0.3332, 0.0532], ["Ga", 0.667, 0.667, 0.0532], ["Ga", 0.8335, 0.0007, 0.0533], ["Ga", 0.6673, 0.1668, 0.0533], ["Ga", 0.8335, 0.4999, 0.0536], ["Ga", 0.0006, 0.8335, 0.0535], ["Ga", 0.0007, 0.3335, 0.0534], ["N", 0.0, 0.5, 0.0666], ["N", 0.1667, 0.8333, 0.0666], ["N", 0.0, 0.0, 0.0666], ["N", 0.1667, 0.3333, 0.0666], ["N", 0.3333, 0.6667, 0.0666], ["N", 0.3333, 0.1667, 0.0666], ["N", 0.5, 0.5, 0.0666], ["N", 0.6667, 0.8333, 0.0666], ["N", 0.5, 0.0, 0.0666], ["N", 0.6667, 0.3333, 0.0666], ["N", 0.8333, 0.6667, 0.0666], ["N", 0.8333, 0.1667, 0.0666], ["Ga", 0.0, 0.5, 0.1069], ["Ga", 0.1667, 0.8333, 0.1069], ["Ga", 0.0, 0.0, 0.1069], ["Ga", 0.1667, 0.3333, 0.1069], ["Ga", 0.3333, 0.6667, 0.1069], ["Ga", 0.3333, 0.1667, 0.1069], ["Ga", 0.5, 0.5, 0.1069], ["Ga", 0.6667, 0.8333, 0.1069], ["Ga", 0.5, 0.0, 0.1069], ["Ga", 0.6667, 0.3333, 0.1069], ["Ga", 0.8333, 0.6667, 0.1069], ["Ga", 0.8333, 0.1667, 0.1069], ["N", 0.1667, 0.6667, 0.12], ["N", 0.3333, 1.0, 0.12], ["N", 0.1667, 0.1667, 0.12], ["N", 0.3333, 0.5, 0.12], ["N", 0.5, 0.8333, 0.12], ["N", 0.5, 0.3333, 0.12], ["N", 0.6667, 0.6667, 0.12], ["N", 0.8333, 1.0, 0.12], ["N", 0.6667, 0.1667, 0.12], ["N", 0.8333, 0.5, 0.12], ["N", 0.0, 0.8333, 0.12], ["N", 1.0, 0.3333, 0.12], ["Ga", 0.1667, 0.6667, 0.1603], ["Ga", 0.3333, 1.0, 0.1603], ["Ga", 0.1667, 0.1667, 0.1603], ["Ga", 0.3333, 0.5, 0.1603], ["Ga", 0.5, 0.8333, 0.1603], ["Ga", 0.5, 0.3333, 0.1603], ["Ga", 0.6667, 0.6667, 0.1603], ["Ga", 0.8333, 1.0, 0.1603], ["Ga", 0.6667, 0.1667, 0.1603], ["Ga", 0.8333, 0.5, 0.1603], ["Ga", 0.0, 0.8333, 0.1603], ["Ga", 1.0, 0.3333, 0.1603], ["N", 0.0, 0.5, 0.1735], ["N", 0.1667, 0.8333, 0.1735], ["N", 0.0, 0.0, 0.1735], ["N", 0.1667, 0.3333, 0.1735], ["N", 0.3333, 0.6667, 0.1735], ["N", 0.3333, 0.1667, 0.1735], ["N", 0.5, 0.5, 0.1735], ["N", 0.6667, 0.8333, 0.1735], ["N", 0.5, 0.0, 0.1735], ["N", 0.6667, 0.3333, 0.1735], ["N", 0.8333, 0.6667, 0.1735], ["N", 0.8333, 0.1667, 0.1735], ["Ga", 0.0, 0.5, 0.2138], ["Ga", 0.1667, 0.8333, 0.2138], ["Ga", 0.0, 0.0, 0.2138], ["Ga", 0.1667, 0.3333, 0.2138], ["Ga", 0.3333, 0.6667, 0.2138], ["Ga", 0.3333, 0.1667, 0.2138], ["Ga", 0.5, 0.5, 0.2138], ["Ga", 0.6667, 0.8333, 0.2138], ["Ga", 0.5, 0.0, 0.2138], ["Ga", 0.6667, 0.3333, 0.2138], ["Ga", 0.8333, 0.6667, 0.2138], ["Ga", 0.8333, 0.1667, 0.2138], ["N", 0.1667, 0.6667, 0.2269], ["N", 0.3333, 1.0, 0.2269], ["N", 0.1667, 0.1667, 0.2269], ["N", 0.3333, 0.5, 0.2269], ["N", 0.5, 0.8333, 0.2269], ["N", 0.5, 0.3333, 0.2269], ["N", 0.6667, 0.6667, 0.2269], ["N", 0.8333, 1.0, 0.2269], ["N", 0.6667, 0.1667, 0.2269], ["N", 0.8333, 0.5, 0.2269], ["N", 0.0, 0.8333, 0.2269], ["N", 1.0, 0.3333, 0.2269], ["H", 0.3333, 1.0, 0.2479], ["H", 0.1667, 0.1667, 0.2479], ["H", 0.3333, 0.5, 0.2479], ["H", 0.5, 0.8333, 0.2479], ["H", 0.6667, 0.6667, 0.2479], ["H", 0.6667, 0.1667, 0.2479], ["H", 0.8333, 0.5, 0.2479], ["H", 0.0, 0.8333, 0.2479], ["H", 1.0, 0.3333, 0.2479], ["O", 0.4092, 0.5824, 0.8637], ["O", 0.3514, 0.6869, 0.9627], ["Zn", 0.9423, 0.0334, 0.8354], ["O", 0.7902, 0.39, 0.7077], ["Ti", 0.4837, 0.1593, 0.6367], ["O", 0.9976, 0.0007, 0.6164], ["O", 0.3287, 0.8644, 0.917], ["Ti", 0.2834, 0.1209, 0.6948], ["Zn", 0.0453, 0.8205, 0.7385], ["O", 0.5027, 0.3254, 0.6573], ["O", 0.7323, 0.6968, 0.9097], ["O", 0.827, 0.4025, 0.7659], ["Ti", 0.8518, 0.7356, 0.8807], ["O", 0.9164, 0.712, 0.7672], ["O", 0.9859, 0.6533, 0.7143], ["Zn", 0.305, 0.317, 0.6437], ["Ti", 0.7655, 0.009, 0.7333], ["O", 0.167, 0.3171, 0.6155], ["Zn", 0.5757, 0.8686, 0.7848], ["O", 0.0146, 0.7921, 0.6617], ["Zn", 0.1552, 0.1724, 0.9458], ["Zn", 0.1519, 0.4774, 0.6329], ["Zn", 0.3021, 0.6369, 0.8874], ["O", 0.094, 0.7225, 0.8067], ["O", 0.1454, 0.5476, 0.9128], ["Zn", 0.6567, 0.7745, 0.6853], ["Zn", 0.679, 0.1809, 0.9368], ["O", 0.5081, 0.5009, 0.9607], ["Zn", 0.1202, 0.1213, 0.7477], ["Zn", 0.1905, 0.686, 0.9446], ["Zn", 0.5244, 0.8506, 0.9395], ["Ti", 0.9545, 0.4812, 0.7344], ["Zn", 0.9731, 0.5175, 0.8969], ["O", 0.3361, 0.1589, 0.6153], ["O", 0.6915, 0.6544, 0.8592], ["Zn", 0.6564, 0.006, 0.6321], ["O", 0.5933, 0.7446, 0.8076], ["O", 0.712, 0.0489, 0.7677], ["O", 0.8217, 0.16, 0.6145], ["Zn", 0.8192, 0.5649, 0.6903], ["Zn", 0.9914, 0.9925, 0.6886], ["Zn", 0.5049, 0.333, 0.9405], ["O", 0.4022, 0.8229, 0.7677], ["Ti", 0.2161, 0.8689, 0.8913], ["Zn", 0.1608, 0.9888, 0.6356], ["Ti", 0.9162, 0.5774, 0.7876], ["O", 0.3926, 0.3875, 0.8106], ["O", 0.2528, 0.2384, 0.7158], ["O", 0.9334, 0.4487, 0.8282], ["Zn", 0.8342, 0.8325, 0.634], ["Ti", 0.5428, 0.5879, 0.8884], ["O", 0.8428, 0.6624, 0.9616], ["Zn", 0.6277, 0.2123, 0.7011], ["Zn", 0.7597, 0.4499, 0.8443], ["O", 0.3282, 0.8106, 0.7004], ["Ti", 0.2241, 0.362, 0.7995], ["O", 0.3404, 0.0375, 0.6621], ["O", 0.8253, 0.9224, 0.668], ["O", 0.8311, 0.498, 0.653], ["O", 0.8558, 0.188, 0.9618], ["O", 0.0394, 0.8026, 0.9075], ["O", 0.4645, 0.6621, 0.915], ["O", 0.2652, 0.0512, 0.8822], ["Zn", 0.6871, 0.2109, 0.772], ["Zn", 0.488, 0.6684, 0.63], ["Zn", 0.7493, 0.7224, 0.8161], ["O", 0.9965, 0.9906, 0.9622], ["O", 0.1363, 0.9526, 0.7068], ["O", 0.0778, 0.5905, 0.7604], ["O", 0.2538, 0.5392, 0.8054], ["O", 0.0362, 0.386, 0.7214], ["Zn", 0.4563, 0.9523, 0.6777], ["O", 0.903, 0.5955, 0.8703], ["Zn", 0.4376, 0.5933, 0.8246], ["O", 0.5283, 0.5167, 0.6174], ["O", 0.0196, 0.5238, 0.9639], ["Zn", 0.8475, 0.0227, 0.9431], ["Zn", 0.0965, 0.0548, 0.8909], ["O", 0.6521, 0.3231, 0.6166], ["Zn", 0.48, 0.2347, 0.8826], ["O", 0.8545, 0.1263, 0.8529], ["O", 0.7758, 0.5604, 0.8108], ["O", 0.9398, 0.0252, 0.7284], ["Zn", 0.9916, 0.1637, 0.6339], ["Zn", 0.2354, 0.6833, 0.7853], ["Ti", 0.0135, 0.664, 0.638], ["O", 0.2194, 0.7427, 0.8667], ["O", 0.1801, 0.8461, 0.9623], ["O", 0.3004, 0.4796, 0.6612], ["O", 0.3304, 0.5802, 0.714], ["O", 0.0262, 0.1343, 0.9154], ["O", 0.9998, 0.5041, 0.6138], ["Zn", 0.0104, 0.833, 0.9466], ["Zn", 0.3524, 0.5267, 0.9451], ["O", 0.6801, 0.8402, 0.9616], ["Zn", 0.9073, 0.285, 0.6915], ["O", 0.1802, 0.3557, 0.9597], ["O", 0.9766, 0.3059, 0.6562], ["O", 0.5199, 0.0078, 0.9616], ["O", 0.4893, 0.4165, 0.9008], ["Zn", 0.791, 0.0765, 0.887], ["O", 0.1346, 0.8134, 0.6146], ["Zn", 0.1442, 0.7789, 0.6894], ["Zn", 0.6771, 0.6739, 0.9478], ["O", 0.1676, 0.1337, 0.6644], ["O", 0.6954, 0.0155, 0.9184], ["O", 0.9203, 0.898, 0.8103], ["O", 0.8297, 0.6646, 0.6171], ["O", 0.753, 0.1297, 0.7112], ["O", 0.6108, 0.1197, 0.6626], ["O", 0.5007, 0.0236, 0.6146], ["O", 0.492, 0.7633, 0.666], ["Zn", 0.4197, 0.767, 0.7315], ["O", 0.6256, 0.8368, 0.7224], ["O", 0.3186, 0.64, 0.6141], ["O", 0.1825, 0.3041, 0.7641], ["Zn", 0.0103, 0.3602, 0.942], ["O", 0.3239, 0.1715, 0.9597], ["O", 0.9408, 0.9159, 0.8691], ["O", 0.1474, 0.6325, 0.6616], ["O", 0.6641, 0.3375, 0.9629], ["Ti", 0.6538, 0.4912, 0.6422], ["Zn", 0.4974, 0.2927, 0.8127], ["Zn", 0.8381, 0.4872, 0.9487], ["O", 0.5751, 0.298, 0.8483], ["O", 0.5122, 0.1871, 0.7828], ["Zn", 0.062, 0.8773, 0.7945], ["Ti", 0.3113, 0.6288, 0.6787], ["Zn", 0.3789, 0.0863, 0.7549], ["Zn", 0.8391, 0.3351, 0.6336], ["Zn", 0.3715, 0.0265, 0.9428], ["O", 0.0817, 0.2362, 0.8214], ["O", 0.5134, 0.1843, 0.9184], ["O", 0.4386, 0.1285, 0.716], ["O", 0.852, 0.3652, 0.9199], ["Zn", 0.9572, 0.2987, 0.8342], ["O", 0.6816, 0.6112, 0.6715], ["Zn", 0.2183, 0.3926, 0.7269], ["O", 0.6632, 0.8403, 0.6165], ["O", 0.1772, 0.9895, 0.7632], ["Zn", 0.0696, 0.6343, 0.8421]]}, "structure_after_r2scan": {"lattice_angstrom": [[9.567, 5.524, 0.0], [-9.567, 5.524, 0.0], [0.0, 0.0, 48.601]], "sites_fractional": [["Ga", 0.9997, 0.4984, 0.5766], ["Ga", 0.162, 0.8288, 0.5766], ["Ga", 0.9974, 0.9977, 0.5778], ["Ga", 0.1674, 0.3301, 0.5783], ["Ga", 0.3291, 0.6617, 0.578], ["Ga", 0.3299, 0.1628, 0.5779], ["Ga", 0.5007, 0.4977, 0.5787], ["Ga", 0.6628, 0.8328, 0.5776], ["Ga", 0.4946, 0.9979, 0.5762], ["Ga", 0.6609, 0.3272, 0.5784], ["Ga", 0.83, 0.6663, 0.5767], ["Ga", 0.8289, 0.1636, 0.5762], ["N", 0.1651, 0.6644, 0.5636], ["N", 0.3277, 0.9966, 0.5639], ["N", 0.1646, 0.163, 0.5645], ["N", 0.3341, 0.4957, 0.5646], ["N", 0.4961, 0.8309, 0.5644], ["N", 0.497, 0.3306, 0.5649], ["N", 0.6637, 0.666, 0.5646], ["N", 0.8307, 0.9971, 0.5641], ["N", 0.6631, 0.165, 0.5635], ["N", 0.8289, 0.4967, 0.5651], ["N", 0.9959, 0.8318, 0.5637], ["N", 0.9997, 0.3311, 0.5645], ["Ga", 0.167, 0.6667, 0.5238], ["Ga", 0.3325, 0.9998, 0.5239], ["Ga", 0.1665, 0.1664, 0.5243], ["Ga", 0.3337, 0.4992, 0.5245], ["Ga", 0.4994, 0.8328, 0.5242], ["Ga", 0.4996, 0.3332, 0.5244], ["Ga", 0.6659, 0.6666, 0.5242], ["Ga", 0.8332, 0.9994, 0.524], ["Ga", 0.6663, 0.1669, 0.5237], ["Ga", 0.8325, 0.4993, 0.5243], ["Ga", 0.9996, 0.8336, 0.5238], ["Ga", 0.0006, 0.3332, 0.5242], ["N", 0.0, 0.5, 0.5107], ["N", 0.1667, 0.8333, 0.5107], ["N", 0.0, 0.0, 0.5107], ["N", 0.1667, 0.3333, 0.5107], ["N", 0.3333, 0.6667, 0.5107], ["N", 0.3333, 0.1667, 0.5107], ["N", 0.5, 0.5, 0.5107], ["N", 0.6667, 0.8333, 0.5107], ["N", 0.5, 0.0, 0.5107], ["N", 0.6667, 0.3333, 0.5107], ["N", 0.8333, 0.6667, 0.5107], ["N", 0.8333, 0.1667, 0.5107], ["Ga", 0.0, 0.5, 0.4704], ["Ga", 0.1667, 0.8333, 0.4704], ["Ga", 0.0, 0.0, 0.4704], ["Ga", 0.1667, 0.3333, 0.4704], ["Ga", 0.3333, 0.6667, 0.4704], ["Ga", 0.3333, 0.1667, 0.4704], ["Ga", 0.5, 0.5, 0.4704], ["Ga", 0.6667, 0.8333, 0.4704], ["Ga", 0.5, 0.0, 0.4704], ["Ga", 0.6667, 0.3333, 0.4704], ["Ga", 0.8333, 0.6667, 0.4704], ["Ga", 0.8333, 0.1667, 0.4704], ["N", 0.1667, 0.6667, 0.4573], ["N", 0.3333, 1.0, 0.4573], ["N", 0.1667, 0.1667, 0.4573], ["N", 0.3333, 0.5, 0.4573], ["N", 0.5, 0.8333, 0.4573], ["N", 0.5, 0.3333, 0.4573], ["N", 0.6667, 0.6667, 0.4573], ["N", 0.8333, 1.0, 0.4573], ["N", 0.6667, 0.1667, 0.4573], ["N", 0.8333, 0.5, 0.4573], ["N", 0.0, 0.8333, 0.4573], ["N", 1.0, 0.3333, 0.4573], ["Ga", 0.1667, 0.6667, 0.417], ["Ga", 0.3333, 1.0, 0.417], ["Ga", 0.1667, 0.1667, 0.417], ["Ga", 0.3333, 0.5, 0.417], ["Ga", 0.5, 0.8333, 0.417], ["Ga", 0.5, 0.3333, 0.417], ["Ga", 0.6667, 0.6667, 0.417], ["Ga", 0.8333, 1.0, 0.417], ["Ga", 0.6667, 0.1667, 0.417], ["Ga", 0.8333, 0.5, 0.417], ["Ga", 0.0, 0.8333, 0.417], ["Ga", 1.0, 0.3333, 0.417], ["N", 0.0, 0.5, 0.4038], ["N", 0.1667, 0.8333, 0.4038], ["N", 0.0, 0.0, 0.4038], ["N", 0.1667, 0.3333, 0.4038], ["N", 0.3333, 0.6667, 0.4038], ["N", 0.3333, 0.1667, 0.4038], ["N", 0.5, 0.5, 0.4038], ["N", 0.6667, 0.8333, 0.4038], ["N", 0.5, 0.0, 0.4038], ["N", 0.6667, 0.3333, 0.4038], ["N", 0.8333, 0.6667, 0.4038], ["N", 0.8333, 0.1667, 0.4038], ["Ga", 0.0, 0.5, 0.3635], ["Ga", 0.1667, 0.8333, 0.3635], ["Ga", 0.0, 0.0, 0.3635], ["Ga", 0.1667, 0.3333, 0.3635], ["Ga", 0.3333, 0.6667, 0.3635], ["Ga", 0.3333, 0.1667, 0.3635], ["Ga", 0.5, 0.5, 0.3635], ["Ga", 0.6667, 0.8333, 0.3635], ["Ga", 0.5, 0.0, 0.3635], ["Ga", 0.6667, 0.3333, 0.3635], ["Ga", 0.8333, 0.6667, 0.3635], ["Ga", 0.8333, 0.1667, 0.3635], ["N", 0.1667, 0.6667, 0.3504], ["N", 0.3333, 1.0, 0.3504], ["N", 0.1667, 0.1667, 0.3504], ["N", 0.3333, 0.5, 0.3504], ["N", 0.5, 0.8333, 0.3504], ["N", 0.5, 0.3333, 0.3504], ["N", 0.6667, 0.6667, 0.3504], ["N", 0.8333, 1.0, 0.3504], ["N", 0.6667, 0.1667, 0.3504], ["N", 0.8333, 0.5, 0.3504], ["N", 0.0, 0.8333, 0.3504], ["N", 1.0, 0.3333, 0.3504], ["H", 0.3333, 1.0, 0.3294], ["H", 0.1667, 0.1667, 0.3294], ["H", 0.3333, 0.5, 0.3294], ["H", 0.5, 0.8333, 0.3294], ["H", 0.6667, 0.6667, 0.3294], ["H", 0.6667, 0.1667, 0.3294], ["H", 0.8333, 0.5, 0.3294], ["H", 0.0, 0.8333, 0.3294], ["H", 1.0, 0.3333, 0.3294], ["Ga", 0.0059, 0.5055, 0.0015], ["Ga", 0.1721, 0.8374, 0.0003], ["Ga", 0.9989, 0.9988, 0.0004], ["Ga", 0.1694, 0.3393, 0.999], ["Ga", 0.3389, 0.673, 0.0005], ["Ga", 0.3328, 0.168, 0.9988], ["Ga", 0.5023, 0.4997, 0.9997], ["Ga", 0.6702, 0.8373, 0.9996], ["Ga", 0.5062, 0.003, 0.9991], ["Ga", 0.6657, 0.3324, 0.0006], ["Ga", 0.8369, 0.6664, 0.0007], ["Ga", 0.8378, 0.172, 0.999], ["N", 0.1724, 0.6721, 0.0139], ["N", 0.3387, 0.0051, 0.0126], ["N", 0.1667, 0.1695, 0.0121], ["N", 0.337, 0.5031, 0.0126], ["N", 0.5053, 0.8373, 0.0134], ["N", 0.4985, 0.3329, 0.0131], ["N", 0.6693, 0.6681, 0.0125], ["N", 0.8353, 0.0036, 0.013], ["N", 0.6708, 0.1689, 0.0131], ["N", 0.8347, 0.4999, 0.0136], ["N", 0.0027, 0.8341, 0.0133], ["N", 0.0043, 0.3371, 0.0132], ["Ga", 0.1677, 0.6677, 0.0537], ["Ga", 0.3346, 0.0011, 0.0529], ["Ga", 0.1669, 0.1674, 0.0528], ["Ga", 0.3336, 0.5002, 0.0531], ["Ga", 0.5009, 0.8343, 0.0533], ["Ga", 0.4995, 0.333, 0.0532], ["Ga", 0.6668, 0.667, 0.0531], ["Ga", 0.8333, 0.0007, 0.0531], ["Ga", 0.6673, 0.1666, 0.0531], ["Ga", 0.8333, 0.4998, 0.0536], ["Ga", 0.0005, 0.8334, 0.0535], ["Ga", 0.0005, 0.3333, 0.0532], ["N", 0.0, 0.5, 0.0666], ["N", 0.1667, 0.8333, 0.0666], ["N", 0.0, 0.0, 0.0666], ["N", 0.1667, 0.3333, 0.0666], ["N", 0.3333, 0.6667, 0.0666], ["N", 0.3333, 0.1667, 0.0666], ["N", 0.5, 0.5, 0.0666], ["N", 0.6667, 0.8333, 0.0666], ["N", 0.5, 0.0, 0.0666], ["N", 0.6667, 0.3333, 0.0666], ["N", 0.8333, 0.6667, 0.0666], ["N", 0.8333, 0.1667, 0.0666], ["Ga", 0.0, 0.5, 0.1069], ["Ga", 0.1667, 0.8333, 0.1069], ["Ga", 0.0, 0.0, 0.1069], ["Ga", 0.1667, 0.3333, 0.1069], ["Ga", 0.3333, 0.6667, 0.1069], ["Ga", 0.3333, 0.1667, 0.1069], ["Ga", 0.5, 0.5, 0.1069], ["Ga", 0.6667, 0.8333, 0.1069], ["Ga", 0.5, 0.0, 0.1069], ["Ga", 0.6667, 0.3333, 0.1069], ["Ga", 0.8333, 0.6667, 0.1069], ["Ga", 0.8333, 0.1667, 0.1069], ["N", 0.1667, 0.6667, 0.12], ["N", 0.3333, 1.0, 0.12], ["N", 0.1667, 0.1667, 0.12], ["N", 0.3333, 0.5, 0.12], ["N", 0.5, 0.8333, 0.12], ["N", 0.5, 0.3333, 0.12], ["N", 0.6667, 0.6667, 0.12], ["N", 0.8333, 1.0, 0.12], ["N", 0.6667, 0.1667, 0.12], ["N", 0.8333, 0.5, 0.12], ["N", 0.0, 0.8333, 0.12], ["N", 1.0, 0.3333, 0.12], ["Ga", 0.1667, 0.6667, 0.1603], ["Ga", 0.3333, 1.0, 0.1603], ["Ga", 0.1667, 0.1667, 0.1603], ["Ga", 0.3333, 0.5, 0.1603], ["Ga", 0.5, 0.8333, 0.1603], ["Ga", 0.5, 0.3333, 0.1603], ["Ga", 0.6667, 0.6667, 0.1603], ["Ga", 0.8333, 1.0, 0.1603], ["Ga", 0.6667, 0.1667, 0.1603], ["Ga", 0.8333, 0.5, 0.1603], ["Ga", 0.0, 0.8333, 0.1603], ["Ga", 1.0, 0.3333, 0.1603], ["N", 0.0, 0.5, 0.1735], ["N", 0.1667, 0.8333, 0.1735], ["N", 0.0, 0.0, 0.1735], ["N", 0.1667, 0.3333, 0.1735], ["N", 0.3333, 0.6667, 0.1735], ["N", 0.3333, 0.1667, 0.1735], ["N", 0.5, 0.5, 0.1735], ["N", 0.6667, 0.8333, 0.1735], ["N", 0.5, 0.0, 0.1735], ["N", 0.6667, 0.3333, 0.1735], ["N", 0.8333, 0.6667, 0.1735], ["N", 0.8333, 0.1667, 0.1735], ["Ga", 0.0, 0.5, 0.2138], ["Ga", 0.1667, 0.8333, 0.2138], ["Ga", 0.0, 0.0, 0.2138], ["Ga", 0.1667, 0.3333, 0.2138], ["Ga", 0.3333, 0.6667, 0.2138], ["Ga", 0.3333, 0.1667, 0.2138], ["Ga", 0.5, 0.5, 0.2138], ["Ga", 0.6667, 0.8333, 0.2138], ["Ga", 0.5, 0.0, 0.2138], ["Ga", 0.6667, 0.3333, 0.2138], ["Ga", 0.8333, 0.6667, 0.2138], ["Ga", 0.8333, 0.1667, 0.2138], ["N", 0.1667, 0.6667, 0.2269], ["N", 0.3333, 1.0, 0.2269], ["N", 0.1667, 0.1667, 0.2269], ["N", 0.3333, 0.5, 0.2269], ["N", 0.5, 0.8333, 0.2269], ["N", 0.5, 0.3333, 0.2269], ["N", 0.6667, 0.6667, 0.2269], ["N", 0.8333, 1.0, 0.2269], ["N", 0.6667, 0.1667, 0.2269], ["N", 0.8333, 0.5, 0.2269], ["N", 0.0, 0.8333, 0.2269], ["N", 1.0, 0.3333, 0.2269], ["H", 0.3333, 1.0, 0.2479], ["H", 0.1667, 0.1667, 0.2479], ["H", 0.3333, 0.5, 0.2479], ["H", 0.5, 0.8333, 0.2479], ["H", 0.6667, 0.6667, 0.2479], ["H", 0.6667, 0.1667, 0.2479], ["H", 0.8333, 0.5, 0.2479], ["H", 0.0, 0.8333, 0.2479], ["H", 1.0, 0.3333, 0.2479], ["O", 0.3954, 0.567, 0.8635], ["O", 0.3481, 0.6835, 0.9625], ["Zn", 0.9231, 0.0094, 0.8345], ["O", 0.7827, 0.3594, 0.7072], ["Ti", 0.476, 0.1393, 0.6377], ["O", 0.9921, 0.9965, 0.6163], ["O", 0.3188, 0.8553, 0.9166], ["Ti", 0.28, 0.0871, 0.6973], ["Zn", 0.0391, 0.787, 0.7378], ["O", 0.4968, 0.3027, 0.6593], ["O", 0.7193, 0.6827, 0.9094], ["O", 0.8139, 0.378, 0.766], ["Ti", 0.8376, 0.7232, 0.8802], ["O", 0.8987, 0.6853, 0.7658], ["O", 0.9779, 0.6199, 0.7141], ["Zn", 0.2865, 0.288, 0.6455], ["Ti", 0.7609, 0.9857, 0.735], ["O", 0.1619, 0.3152, 0.6164], ["Zn", 0.5632, 0.853, 0.7855], ["O", 0.0208, 0.7546, 0.6627], ["Zn", 0.1534, 0.1691, 0.9459], ["Zn", 0.1545, 0.4775, 0.6349], ["Zn", 0.2894, 0.6222, 0.8869], ["O", 0.0753, 0.6965, 0.8065], ["O", 0.1346, 0.5378, 0.9129], ["Zn", 0.6578, 0.7541, 0.6876], ["Zn", 0.6744, 0.1768, 0.9363], ["O", 0.505, 0.4976, 0.9608], ["Zn", 0.1203, 0.0887, 0.7489], ["Zn", 0.1869, 0.6821, 0.9442], ["Zn", 0.5209, 0.8448, 0.9395], ["Ti", 0.9436, 0.4504, 0.7349], ["Zn", 0.9631, 0.5114, 0.8966], ["O", 0.3298, 0.1498, 0.6163], ["O", 0.6772, 0.6433, 0.8589], ["Zn", 0.6508, 0.9987, 0.632], ["O", 0.5725, 0.7181, 0.8062], ["O", 0.7023, 0.0279, 0.7687], ["O", 0.8156, 0.1552, 0.614], ["Zn", 0.8121, 0.5376, 0.6903], ["Zn", 0.9931, 0.9839, 0.6907], ["Zn", 0.4999, 0.3274, 0.9401], ["O", 0.3871, 0.8211, 0.7681], ["Ti", 0.2049, 0.8567, 0.8909], ["Zn", 0.1572, 0.9754, 0.6367], ["Ti", 0.8997, 0.5549, 0.7869], ["O", 0.3751, 0.3602, 0.8123], ["O", 0.2433, 0.2061, 0.717], ["O", 0.9171, 0.4247, 0.8307], ["Zn", 0.8242, 0.8359, 0.6337], ["Ti", 0.5303, 0.5751, 0.8883], ["O", 0.8401, 0.6598, 0.9617], ["Zn", 0.617, 0.1796, 0.7031], ["Zn", 0.7447, 0.4285, 0.8444], ["O", 0.3297, 0.7874, 0.7026], ["Ti", 0.2069, 0.3343, 0.8009], ["O", 0.3372, 0.0161, 0.6628], ["O", 0.8259, 0.8995, 0.6702], ["O", 0.8165, 0.4815, 0.6515], ["O", 0.853, 0.1843, 0.9611], ["O", 0.0292, 0.7915, 0.9074], ["O", 0.4558, 0.6539, 0.9145], ["O", 0.2544, 0.0392, 0.8816], ["Zn", 0.6758, 0.1895, 0.7736], ["Zn", 0.4827, 0.6532, 0.6322], ["Zn", 0.7291, 0.6961, 0.8154], ["O", 0.9933, 0.9867, 0.9621], ["O", 0.1289, 0.9225, 0.7072], ["O", 0.0641, 0.5664, 0.7609], ["O", 0.2405, 0.5154, 0.8043], ["O", 0.0261, 0.3537, 0.7235], ["Zn", 0.4526, 0.9202, 0.6774], ["O", 0.8881, 0.5844, 0.87], ["Zn", 0.4207, 0.5675, 0.8245], ["O", 0.5306, 0.509, 0.6175], ["O", 0.0164, 0.5213, 0.9637], ["Zn", 0.8477, 0.0224, 0.9415], ["Zn", 0.0867, 0.0451, 0.8905], ["O", 0.641, 0.3091, 0.6168], ["Zn", 0.4638, 0.2198, 0.8828], ["O", 0.8118, 0.0879, 0.8491], ["O", 0.7599, 0.5366, 0.8105], ["O", 0.9354, 0.0043, 0.7299], ["Zn", 0.9852, 0.1573, 0.6331], ["Zn", 0.2206, 0.6623, 0.7855], ["Ti", 0.9762, 0.6543, 0.6326], ["O", 0.2046, 0.7271, 0.8666], ["O", 0.1779, 0.844, 0.9622], ["O", 0.3289, 0.4642, 0.6621], ["O", 0.3311, 0.5513, 0.7191], ["O", 0.0265, 0.1312, 0.9155], ["O", 0.0009, 0.5046, 0.6149], ["Zn", 0.0076, 0.8294, 0.9463], ["Zn", 0.349, 0.5219, 0.9452], ["O", 0.6786, 0.8379, 0.9612], ["Zn", 0.8989, 0.2589, 0.6927], ["O", 0.1771, 0.3527, 0.9597], ["O", 0.9661, 0.2864, 0.6571], ["O", 0.5165, 0.0035, 0.9613], ["O", 0.4771, 0.4041, 0.901], ["Zn", 0.7544, 0.0462, 0.8836], ["O", 0.1273, 0.8107, 0.6139], ["Zn", 0.1411, 0.7286, 0.689], ["Zn", 0.6743, 0.6703, 0.9478], ["O", 0.161, 0.108, 0.6655], ["O", 0.6876, 0.0066, 0.9177], ["O", 0.9018, 0.8702, 0.8104], ["O", 0.8313, 0.6733, 0.6158], ["O", 0.7432, 0.0982, 0.7113], ["O", 0.6029, 0.0964, 0.6625], ["O", 0.4934, 0.0126, 0.6139], ["O", 0.4968, 0.75, 0.6679], ["Zn", 0.4162, 0.7447, 0.7336], ["O", 0.622, 0.8109, 0.7251], ["O", 0.3195, 0.6355, 0.6148], ["O", 0.1686, 0.267, 0.7662], ["Zn", 0.0068, 0.3582, 0.9414], ["O", 0.3211, 0.1681, 0.9599], ["O", 0.9287, 0.9058, 0.8693], ["O", 0.1631, 0.583, 0.6685], ["O", 0.6594, 0.3345, 0.9628], ["Ti", 0.6329, 0.4649, 0.644], ["Zn", 0.4785, 0.2618, 0.8126], ["Zn", 0.8338, 0.484, 0.9487], ["O", 0.5595, 0.2792, 0.8486], ["O", 0.4963, 0.148, 0.7849], ["Zn", 0.0419, 0.8503, 0.7939], ["Ti", 0.3228, 0.5973, 0.6826], ["Zn", 0.3699, 0.0089, 0.7585], ["Zn", 0.8359, 0.3251, 0.6352], ["Zn", 0.3651, 0.0189, 0.9426], ["O", 0.064, 0.2117, 0.8236], ["O", 0.5058, 0.1754, 0.9184], ["O", 0.4297, 0.0908, 0.7182], ["O", 0.8436, 0.3605, 0.9199], ["Zn", 0.9338, 0.27, 0.8345], ["O", 0.6738, 0.5874, 0.6734], ["Zn", 0.21, 0.3606, 0.7295], ["O", 0.6566, 0.834, 0.6164], ["O", 0.1679, 0.9499, 0.7637], ["Zn", 0.0521, 0.6151, 0.8423]]}, "definitions": "The barrier for holes is the channel's valence edge less the insulator's, and that for electrons is the insulator's conduction edge less the channel's. By our own rule, the glass's valence edge passes over one filled level for every 20 anions, which in oxides usually puts it 0.2 to 0.7 eV under the highest, and with nitrogen can put it further. Its conduction edge passes over up to as many empty levels that are spread over fewer than ten atoms.", "run_times": ["r²SCAN and HSE06 on the channel's crystal (4 atoms): 11 s on 16 vCPUs (Intel Xeon).", "melt, quench and vibrations of the glass with PET-MAD, 6 runs (132 atoms): 2,173 to 2,420 s each on 4 vCPUs (AMD EPYC).", "r²SCAN relaxation of the glass in the DFT code, 6 runs (132 atoms): 250 to 1,624 s each on 16 vCPUs (AMD EPYC, Intel Xeon).", "levels of the glass in the DFT code, once with HSE06 and twice with dielectric-dependent PBE0, 6 runs (132 atoms): 538 to 2,288 s each on 16 vCPUs (AMD EPYC, Intel Xeon).", "melt and quench of the insulator on the channel with PET-MAD, 10 runs (309 atoms): 741 to 1,540 s each on 16 vCPUs (AMD EPYC, Intel Xeon).", "r²SCAN relaxation of the stack in the DFT code, 10 runs (399 atoms): 475 to 1,483 s each on 16 vCPUs (AMD EPYC, Intel Xeon)."]}